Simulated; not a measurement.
{"formula": "C9H7N7", "space_group": "Pc", "property": "band gap", "method": {"name": "HSE06, without phonons or spin–orbit coupling, but for the values that name the coupling", "program": "dft", "known_error": "In our tests on crystals of molecules or rare-gas atoms, HSE06's gap was 2 to 4.6 eV narrower than our G₀W₀'s and 3.8 narrower than one measured band gap, though 0.3 above one edge of absorption."}, "notes": ["Coordinates of k are in the reciprocal axes of the conventional cell."], "structure": {"cell": {"a": 3.6, "b": 7.729, "c": 15.44, "beta": 92.56}, "sites": [["C", "2a", 0, 0.0001, 0], ["C", "2a", 0.1065, 0.1382, 0.9424], ["C", "2a", 0.1165, 0.3096, 0.9713], ["C", "2a", 0.209, 0.0995, 0.8584], ["C", "2a", 0.2331, 0.4396, 0.9174], ["C", "2a", 0.3277, 0.2288, 0.804], ["C", "2a", 0.34, 0.3983, 0.8342], ["C", "2a", 0.4691, 0.4556, 0.193], ["C", "2a", 0.6233, 0.314, 0.3101], ["H", "2a", 0.0334, 0.3429, 0.0358], ["H", "2a", 0.1946, 0.0321, 0.3347], ["H", "2a", 0.2372, 0.4277, 0.4399], ["H", "2a", 0.4188, 0.1961, 0.7401], ["H", "2a", 0.3595, 0.4453, 0.6496], ["H", "2a", 0.6706, 0.282, 0.3777], ["H", "2a", 0.7488, 0.1333, 0.1057], ["N", "2a", 0.0543, 0.1682, 0.4886], ["N", "2a", 0.4682, 0.4661, 0.2812], ["N", "2a", 0.6139, 0.3074, 0.1706], ["N", "2a", 0.7142, 0.2177, 0.2451], ["N", "2a", 0.7954, 0.1353, 0.6123], ["N", "2a", 0.8416, 0.0206, 0.0765], ["N", "2a", 0.9245, 0.2472, 0.5591]], "relaxed_in": "r²SCAN+rVV10", "starting_structure": "a measured one from the Crystallography Open Database"}, "values": {"band_gap_eV": 4.29, "gap_type": "indirect", "valence_top_at": "zone-boundary point k = (0, 0.5, 0)", "conduction_bottom_at": "zone-boundary point k = (0.5, 0, 0)", "least_direct_gap_eV": 4.4, "least_direct_gap_at": "zone-boundary point k = (0.5, 0, 0)", "band_gap_with_spin_orbit_eV": 4.29}, "ground_state": {"method": "r²SCAN+rVV10", "program": "dft", "energy_above_hull_meV_per_atom": 274, "band_gap_eV": 3.55, "magnetic_order": "none"}, "notes_on_the_results": {"notes": ["Spin–orbit coupling doesn't change the gap in r²SCAN on this structure, and so is taken not to change HSE06's.", "The remaining notes are on the crystal's structure and ground state.", "Its volume ends 5% smaller than in the measured structure from which it began. The calculation leaves out thermal and zero-point expansion."]}, "run_times": {"this_property": ["HSE06 single point with band energies (46 atoms, 18 k-points, bands at 9 k-points): 65 s on 16 vCPUs (Intel Xeon).", "r²SCAN single point (46 atoms, 24 k-points): 24 s on 4 vCPUs (Intel Xeon).", "r²SCAN single point (46 atoms, 96 k-points): 25 s on 16 vCPUs (Intel Xeon).", "r²SCAN single point with band energies, 2 runs (46 atoms, 24 k-points): 22 s (bands at 44 k-points) and 32 s (bands at 81 k-points) on 16 vCPUs (Intel Xeon).", "r²SCAN+SOC single point with band energies (46 atoms, 24 k-points, with a search for the band edges over many further k-points): 2.6 min on 16 vCPUs (Intel Xeon).", "Together these used 82 vCPU-minutes.", "Of these, the runs added for a study of the band edges with spin–orbit coupling (methods run: r²SCAN, r²SCAN+SOC) used 64 vCPU-minutes.", "A calculation may also rest on runs that weren't added for it."]}}